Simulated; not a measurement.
{"material": "amorphous SiO₂/largely crystalline HfO₂ with an oxide layer of 50% Ge and 50% Pm", "family": "dipole layers between amorphous silica and largely crystalline hafnia", "design": {"dopant": "Pm", "codopant": "Ge", "share": 50}, "added_cations_1e14_per_cm2": {"Ge": 3.63, "Pm": 3.63}, "method": "Learned potentials made this structure. NEP89 quenched the two films, and PET-MAD relaxed them, and then, with every mass set to 25 u, melted the middle of the stack at 5000 K, held it at 3200 K for 4.5 ps, cooled it to 1400 K in 9 ps and then to 100 K, and relaxed it. r²SCAN in our DFT code at 500 eV (PAW, Γ point, dipole correction) then relaxed it for up to 12 steps, towards 0.12 eV/Å. Atoms tagged 0 stayed where the potentials put them, and those tagged 2 moved as one body. The undoped stacks' and crystalline oxides' values were calculated beforehand in our DFT code, with the same PAW files. A threshold shift is the vacuum step of a blank, which is the same stack with a layer of HfO₂, less this stack's. The learned potential is poor for open 4f shells, so it melted La in place of Pm, and only the DFT relaxation tells the two apart. There Pm is trivalent, with its 4f electrons held in the core, so their levels are left out of the gap.", "check_against_measurements": "This method missed its check: for six elements, differences between mean shifts were 0.32 V off, where 0.25 was allowed and predicting no change gives 0.44. That supports a large change's direction, and not its size. The other quantities are unchecked. No measured shift was compared for Ge. No measured shift was compared for Pm.", "limits": "There is no silicon channel, gate metal or fixed charge, and the layer was put at the interface by hand. The potentials have no explicit long-range electrostatics. PET-MAD's energies favour large dipoles more than r²SCAN's do, so it probably exaggerates differences between layers. The slab's free faces can set its gap. The melt's height is fixed by an assumed volume for each oxide, which the added thickness mostly repeats.", "note": "This is one small glass. Its step scatters from glass to glass by 0.6 to 1.2 V, depending on the layer, so only the mean of many is a prediction. A state's shares are as our DFT code divides it among the atoms, and another division would give other shares.", "caution": "Some of these results are doubtful; see the notes after them.", "zero_of_the_shifts": "The blank only adds HfO₂ to HfO₂, which should shift nothing, yet its vacuum step lies 0.26 ± 0.05 V from that of the stack with no layer, for an unknown cause. So the zero of these shifts is unsure by about that much, and those from the blank were mostly more negative than the measured ones. This layer's mean shift is negative from the blank and positive from the stack with no layer, so the calculation doesn't show which way it moves a threshold.", "threshold_shift_of_all_cells_V": {"mean": -0.233, "standard_error": 0.072, "cells": 126, "mean_from_the_stack_with_no_layer": 0.036}, "r2SCAN": {"vacuum_step_hafnia_less_silica_eV": -0.152, "slab_gap_eV": 3.871, "highest_filled_state_shares": {"O": 0.95, "Si": 0.01, "Hf": 0.03, "Ge": 0.0, "Pm": 0.0}, "lowest_empty_state_shares": {"O": 0.6, "Si": 0.29, "Hf": 0.05, "Ge": 0.03, "Pm": 0.03}, "threshold_shift_V": -0.302, "largest_force_left_eV_per_angstrom": 0.152, "dopants": {"Ge": {"effective_coordination_number": 4.2, "oxygen_bond_angstrom": 1.761, "share_of_its_oxygens_on_Si": 0.38, "share_of_its_oxygens_on_Hf": 0.38}, "Pm": {"effective_coordination_number": 5.58, "oxygen_bond_angstrom": 2.358, "share_of_its_oxygens_on_Si": 0.33, "share_of_its_oxygens_on_Hf": 0.67}}, "Si_O_Si_bridges": 41, "oxygens_on_one_Si": 14, "O_O_bonds": 0}, "structure_from_the_learned_potentials": {"cell_angstrom": [10.5, 10.5, 30.0], "elements": "O O Si Si Si O O O Si O O Si O O Si O Si O Si Si O O O O O Si O Si O O O O Si O Si Si O O Si O O O O Si O O O O O O Si O O Si O O O O O O Si O Si O Si Si O O O Si Si O O O O O O O Hf O O Hf O Hf O Hf Hf O Hf O Hf Hf O O Hf O O O Hf O O O O O O Hf O O Hf O O Hf O O Hf O Hf O Hf O Hf Hf Hf O Hf O Hf O O O Hf O O O O O O O O O Hf O O Hf Ge O Ge O Ge O O Ge O O O O O Pm Pm O O Pm O O Pm O", "tags": "1110001110011001101110100001111000000010001001111010111100111110101110002211112111212211122112112221222112211121111121111221221112121211221111121111111111111111111111", "positions_angstrom": [[4.503, 7.572, 12.687], [10.497, 2.113, 12.705], [0.501, 6.409, 11.32], [5.177, 0.056, 7.212], [10.236, 8.836, 7.598], [8.065, 0.122, 8.911], [0.798, 4.988, 12.065], [1.333, 2.413, 10.509], [7.079, 2.919, 11.27], [1.141, 4.42, 7.991], [4.697, 5.555, 6.031], [10.27, 0.89, 13.798], [7.23, 3.232, 12.855], [2.021, 5.082, 5.626], [1.091, 3.98, 6.425], [5.879, 9.212, 14.088], [9.233, 4.972, 18.27], [6.965, 6.523, 7.174], [9.131, 10.07, 9.97], [4.67, 4.138, 9.617], [1.045, 6.287, 9.786], [5.476, 10.496, 8.775], [7.874, 6.977, 9.497], [4.266, 1.364, 6.812], [8.49, 2.088, 7.182], [3.159, 6.142, 6.157], [2.283, 10.496, 5.841], [5.272, 0.372, 10.37], [1.163, 5.792, 14.866], [3.63, 0.794, 10.704], [3.315, 5.036, 9.828], [9.384, 10.019, 6.802], [2.674, 8.983, 6.355], [4.204, 9.258, 6.932], [2.622, 1.268, 6.825], [8.585, 3.684, 6.838], [8.774, 4.814, 8.018], [2.877, 6.382, 7.744], [2.659, 1.77, 9.733], [6.706, 0.15, 6.605], [2.934, 7.616, 5.473], [1.292, 8.655, 7.186], [9.956, 0.735, 10.63], [8.154, 0.487, 7.333], [1.854, 2.555, 6.246], [6.379, 1.495, 10.825], [3.881, 2.749, 9.271], [0.452, 7.761, 16.779], [5.878, 3.958, 10.732], [9.471, 7.399, 7.405], [4.421, 6.309, 13.68], [7.084, 4.106, 6.247], [6.948, 7.525, 12.084], [10.208, 2.217, 11.12], [8.473, 9.116, 11.056], [7.614, 5.272, 18.436], [10.009, 3.853, 5.992], [5.543, 4.683, 8.395], [1.841, 8.467, 14.637], [1.173, 7.655, 12.13], [8.156, 7.52, 11.01], [9.204, 1.977, 16.793], [0.727, 8.47, 13.481], [2.164, 1.002, 8.384], [5.778, 8.564, 12.592], [2.068, 5.464, 8.807], [1.9, 3.347, 14.204], [5.486, 9.645, 11.4], [4.126, 6.74, 15.22], [8.352, 6.4, 8.037], [6.032, 5.204, 6.921], [10.206, 9.215, 9.178], [9.511, 3.192, 22.882], [2.005, 10.053, 22.264], [9.973, 1.635, 20.85], [2.094, 3.075, 18.718], [9.405, 6.601, 11.428], [10.403, 4.971, 21.198], [3.448, 8.453, 22.712], [10.241, 6.031, 18.939], [7.135, 2.357, 18.689], [7.056, 9.295, 18.84], [10.09, 8.537, 24.527], [6.08, 3.514, 21.874], [2.036, 1.458, 24.189], [3.217, 1.417, 22.526], [5.061, 9.879, 15.846], [5.151, 5.418, 21.575], [5.968, 2.397, 17.221], [4.265, 3.235, 22.678], [8.823, 1.274, 22.678], [0.814, 10.359, 20.48], [3.108, 8.011, 20.779], [6.947, 4.609, 23.423], [6.028, 10.369, 21.66], [2.672, 5.008, 16.872], [9.902, 6.887, 22.641], [7.349, 7.6, 24.454], [6.073, 6.473, 23.502], [2.682, 10.192, 19.122], [10.016, 10.028, 22.387], [1.641, 3.409, 22.389], [2.117, 8.505, 24.342], [6.918, 1.846, 22.385], [4.61, 0.909, 17.572], [0.762, 6.779, 24.102], [1.859, 6.668, 22.404], [2.146, 1.608, 20.779], [6.699, 6.085, 20.146], [2.455, 4.919, 20.53], [2.029, 4.884, 24.412], [3.573, 1.603, 19.206], [8.202, 10.414, 17.711], [7.713, 0.143, 20.295], [8.921, 1.5, 18.909], [4.676, 2.638, 13.721], [8.856, 5.096, 22.643], [6.354, 3.767, 15.746], [0.818, 3.348, 20.438], [5.703, 8.666, 17.415], [1.017, 6.702, 20.343], [3.16, 5.029, 22.703], [0.648, 3.241, 24.083], [4.672, 3.395, 18.489], [8.518, 8.396, 23.049], [10.032, 1.276, 24.37], [3.83, 8.419, 18.929], [0.314, 8.512, 20.24], [5.333, 9.488, 19.909], [7.516, 10.19, 23.046], [3.368, 4.962, 18.704], [10.052, 5.067, 24.423], [0.238, 0.521, 18.66], [5.533, 8.244, 22.265], [7.6, 4.406, 20.911], [5.015, 6.333, 18.842], [4.078, 6.62, 23.764], [4.444, 10.377, 22.95], [9.774, 3.488, 18.927], [7.695, 7.67, 19.574], [2.239, 6.937, 16.216], [6.614, 0.802, 15.921], [4.801, 1.539, 20.824], [0.824, 10.126, 23.976], [1.78, 4.909, 13.511], [3.269, 8.656, 16.919], [8.45, 0.607, 15.977], [0.419, 10.053, 13.071], [5.979, 3.696, 13.999], [8.717, 0.956, 14.214], [7.566, 6.744, 22.022], [9.556, 8.002, 15.747], [0.823, 1.234, 14.992], [7.998, 7.539, 16.237], [9.837, 7.788, 14.026], [9.51, 4.872, 16.688], [5.835, 5.472, 13.849], [0.718, 3.5, 16.312], [6.332, 6.208, 16.53], [8.724, 2.964, 10.804], [3.468, 0.282, 15.204], [1.443, 10.143, 16.706], [3.372, 5.33, 12.967], [9.681, 9.78, 15.816], [2.861, 1.426, 13.404], [2.373, 6.871, 18.608]]}, "structure_after_r2SCAN": {"cell_angstrom": [10.5, 10.5, 30.0], "elements": "O O Si Si Si O O O Si O O Si O O Si O Si O Si Si O O O O O Si O Si O O O O Si O Si Si O O Si O O O O Si O O O O O O Si O O Si O O O O O O Si O Si O Si Si O O O Si Si O O O O O O O Hf O O Hf O Hf O Hf Hf O Hf O Hf Hf O O Hf O O O Hf O O O O O O Hf O O Hf O O Hf O O Hf O Hf O Hf O Hf Hf Hf O Hf O Hf O O O Hf O O O O O O O O O Hf O O Hf Ge O Ge O Ge O O Ge O O O O O Pm Pm O O Pm O O Pm O", "tags": "1110001110011001101110100001111000000010001001111010111100111110101110002211112111212211122112112221222112211121111121111221221112121211221111121111111111111111111111", "positions_angstrom": [[4.482, 7.244, 12.463], [10.484, 2.061, 12.677], [0.49, 6.324, 11.258], [5.177, 0.056, 7.212], [10.236, 8.836, 7.598], [8.065, 0.122, 8.911], [0.796, 4.854, 11.901], [1.306, 2.377, 10.482], [7.078, 2.805, 11.245], [1.141, 4.42, 7.991], [4.697, 5.555, 6.031], [10.264, 0.762, 13.667], [7.255, 3.039, 12.834], [2.021, 5.082, 5.626], [1.091, 3.98, 6.425], [5.639, 8.991, 13.931], [9.311, 4.607, 17.912], [6.965, 6.523, 7.174], [9.111, 10.038, 9.974], [4.672, 4.111, 9.615], [1.015, 6.288, 9.72], [5.476, 10.496, 8.775], [7.871, 6.965, 9.481], [4.266, 1.364, 6.812], [8.49, 2.088, 7.182], [3.159, 6.142, 6.157], [2.283, 10.496, 5.841], [5.235, 0.298, 10.372], [1.2, 5.759, 14.538], [3.603, 0.761, 10.719], [3.315, 5.021, 9.812], [9.384, 10.019, 6.802], [2.674, 8.983, 6.355], [4.204, 9.258, 6.932], [2.622, 1.268, 6.825], [8.585, 3.684, 6.838], [8.774, 4.814, 8.018], [2.877, 6.382, 7.744], [2.653, 1.75, 9.745], [6.706, 0.15, 6.605], [2.934, 7.616, 5.473], [1.292, 8.655, 7.186], [9.932, 0.689, 10.655], [8.154, 0.487, 7.333], [1.854, 2.555, 6.246], [6.372, 1.374, 10.836], [3.867, 2.73, 9.276], [0.469, 7.577, 16.567], [5.893, 3.859, 10.703], [9.471, 7.399, 7.405], [4.431, 6.012, 13.506], [7.084, 4.106, 6.247], [6.934, 7.417, 12.031], [10.193, 2.186, 11.093], [8.464, 9.062, 11.048], [7.682, 4.842, 18.041], [10.009, 3.853, 5.992], [5.543, 4.683, 8.395], [1.875, 8.39, 14.495], [1.21, 7.568, 12.008], [8.162, 7.464, 10.999], [8.611, 1.853, 16.581], [0.771, 8.392, 13.343], [2.164, 1.002, 8.384], [5.66, 8.358, 12.448], [2.068, 5.464, 8.807], [1.879, 3.15, 14.104], [5.383, 9.475, 11.284], [4.117, 6.458, 15.036], [8.352, 6.4, 8.037], [6.032, 5.204, 6.921], [10.206, 9.215, 9.178], [9.606, 2.771, 22.539], [2.1, 9.631, 21.92], [10.038, 1.257, 20.531], [2.134, 2.647, 18.312], [9.402, 6.526, 11.393], [10.522, 4.558, 20.86], [3.543, 8.031, 22.369], [10.3, 5.658, 18.627], [7.083, 2.074, 18.911], [7.074, 8.859, 18.531], [10.185, 8.115, 24.184], [6.157, 3.023, 21.369], [2.131, 1.036, 23.845], [3.312, 0.995, 22.182], [4.922, 9.636, 15.721], [5.248, 4.976, 21.187], [6.293, 1.996, 17.128], [4.36, 2.813, 22.335], [8.918, 0.852, 22.334], [0.867, 9.98, 20.137], [3.185, 7.602, 20.44], [7.042, 4.187, 23.08], [6.123, 9.942, 21.359], [2.609, 4.654, 16.55], [9.997, 6.465, 22.298], [7.444, 7.178, 24.11], [6.168, 6.051, 23.158], [2.691, 9.838, 18.763], [10.111, 9.606, 22.044], [1.736, 2.987, 22.046], [2.212, 8.083, 23.999], [7.018, 1.445, 22.069], [4.916, 0.467, 17.47], [0.857, 6.358, 23.759], [1.954, 6.247, 22.06], [2.222, 1.215, 20.433], [6.794, 5.665, 19.812], [2.539, 4.494, 20.134], [2.124, 4.462, 24.068], [3.671, 1.233, 18.883], [7.875, 10.282, 17.439], [7.834, -0.35, 20.012], [8.855, 1.159, 18.705], [4.655, 2.385, 13.462], [8.951, 4.675, 22.3], [6.224, 3.491, 15.677], [0.899, 2.948, 20.098], [5.69, 8.252, 17.119], [1.1, 6.295, 20.017], [3.254, 4.608, 22.36], [0.743, 2.82, 23.74], [4.73, 2.973, 18.184], [8.614, 7.974, 22.705], [10.127, 0.854, 24.027], [3.871, 8.062, 18.612], [0.44, 8.121, 19.894], [5.403, 9.046, 19.617], [7.61, 9.768, 22.703], [3.451, 4.553, 18.324], [10.147, 4.645, 24.08], [0.156, 0.15, 18.318], [5.628, 7.823, 21.922], [7.73, 4.04, 20.587], [5.103, 5.882, 18.432], [4.173, 6.198, 23.42], [4.539, 9.955, 22.607], [9.862, 3.105, 18.555], [7.779, 7.226, 19.181], [2.235, 6.665, 16.008], [6.488, 0.547, 15.501], [4.874, 1.119, 20.517], [0.919, 9.704, 23.633], [1.783, 4.685, 13.345], [3.264, 8.409, 16.65], [8.278, 0.343, 15.671], [0.557, 10.004, 12.937], [5.935, 3.408, 13.93], [8.693, 0.643, 13.944], [7.658, 6.357, 21.664], [9.542, 7.81, 15.573], [0.691, 1.074, 14.977], [8.025, 7.243, 16.054], [9.843, 7.769, 13.841], [9.686, 4.535, 16.35], [5.85, 5.201, 13.747], [0.834, 3.137, 16.218], [6.336, 5.908, 16.285], [8.712, 2.913, 10.753], [3.342, 0.234, 15.263], [1.4, 9.823, 16.497], [3.411, 4.986, 12.808], [9.586, 9.589, 15.764], [2.825, 1.243, 13.4], [2.461, 6.507, 18.255]]}, "notes_on_the_results": {"known_limit": "Where our DFT code holds a lanthanide's 4f shell in the core, it uses pslibrary's PAW files with an added f projector. That projector was set by agreement with VASP, so a repeat in VASP isn't wholly independent. "}, "run_times": ["melt and quench of 2 cells with the learned potential PET-MAD, 64 runs (166 atoms): 2,229 to 7,440 s each on 4 vCPUs (AMD EPYC, Intel Xeon).", "r²SCAN relaxation in our DFT code, 127 runs (166 atoms): 146 to 2,264 s each on 16 vCPUs (AMD EPYC, Intel Xeon).", "HSE06 single point in our DFT code, 4 runs (166 atoms): 524 to 1,050 s each on 16 vCPUs (AMD EPYC, Intel Xeon)."]}